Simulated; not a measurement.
{"formula": "CaNi4O8", "space_group": "R-3m", "property": "a calculation that gave no result", "of": {"calculation": "the phonons' Boltzmann equation", "settings": {"functional": "r2SCAN+U", "temperature": 300, "grain": 100}}, "method": {"name": "the phonons' Boltzmann equation, for the crystal as relaxed in r²SCAN+U (U = 2.4 eV on Ni)", "program": "dft"}, "notes": ["The remaining notes are on the crystal's structure and ground state.", "In our tests on oxides of divalent Mn or Ni, the gap in r²SCAN with a U was mostly too narrow, by up to 1.8 eV.", "r²SCAN+U can choose the wrong magnetic order, or give one to a crystal that really has none."], "structure": {"cell": {"a": 5.662, "c": 16.746}, "sites": [["Ca", "3a", 0, 0, 0], ["Ni", "3b", 0, 0, 0.5], ["Ni", "9d", 0.5, 0, 0.5], ["O", "6c", 0, 0, 0.2233], ["O", "18h", 0.1557, 0.8443, 0.1073]], "relaxed_in": "r²SCAN+U (U = 2.4 eV on Ni)", "starting_structure": "a calculated one from the Materials Project"}, "ground_state": {"method": "r²SCAN+U", "program": "dft", "energy_above_hull_meV_per_atom": 24, "magnetic_order": "antiferromagnetic"}, "notes_on_the_results": {"notes": ["The conductivity isn't settled, since in 6 of the 23 pairs of displaced supercells the electrons settled with other magnetic moments than the crystal's at rest."]}, "run_times": {"this_calculation": ["Drawing of randomly displaced supercells: 3 s on 4 vCPUs (AMD EPYC).", "r²SCAN+U single point, 40 runs (spin-polarised): from 4.1 min (78 atoms, 2×2×2 k-mesh) to 78 min (130 atoms, 12 k-points) on 16 vCPUs, summing to 13 h.", "r²SCAN+U single point, 10 runs (spin-polarised): from 13 min (104 atoms, 6 k-points) to 91 min (130 atoms, 6 k-points) on 32 vCPUs, summing to 9.3 h.", "r²SCAN+U single point, with its SCF unconverged, 8 runs (spin-polarised): from 20 min (104 atoms, 2×2×2 k-mesh) to 63 min (130 atoms, 6 k-points) on 16 vCPUs, summing to 4.6 h.", "Together these used 578 vCPU-hours."]}}